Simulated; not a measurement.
{"formula": "Cs2CeUSe6", "space_group": "Fm-3m", "property": "relaxed structure and formation energy", "method": {"name": "r²SCAN+rVV10", "program": "dft", "known_error": "On compounds of Pa to Cm in our tests, with or without rVV10, it missed over 50 measured formation enthalpies by 0.07 to 0.08 eV per atom and 147 volumes by 2.2% on average. Its competing phases and elements may have used any of our builds. Put on one zero, their energies agreed within 0.13 meV per atom in nine of ten, but about one magnetic run in fifty ended in another state."}, "notes": ["A learned potential took the relaxation's first steps, and DFT finished it. No distortion of lower symmetry was looked for, except any that an order of spins or orbitals brings, so the crystal may be unstable against one.", "The values with spin–orbit coupling rest on a further run, with no atom moved. All the others leave it out. With Pa to Cm we haven't tested the coupling's effect on the formation energy against measurement, and it can differ much between functionals and between programs.", "The hull is built from a list of measured and predicted phases of these elements, in the same method. Most of those were relaxed by a learned potential and then loosely by DFT, which in a few left the potential's cell as it was.", "In our tests the cohesive energies of Th to Cm missed by up to 1 eV per atom.", "The formation energy is relative to bcc Cs, fcc Ce, α-U and trigonal Se.", "Our list of phases has no other structure of this formula, so none was compared.", "r²SCAN leaves the 4f electron of trivalent Ce at the Fermi level, which can make an insulator a metal. A partly filled 4f shell has several states in r²SCAN, and a calculation can end in one that is up to 0.1 eV per atom above the lowest.", "Uranium has no stable isotope, so this crystal is radioactive.", "Its two gaps alone don't show whether spin–orbit coupling has inverted the bands.", "With spin–orbit coupling a gap in r²SCAN+rVV10 is usually too narrow, unless the bands are inverted, so it needn't be nearer the real one than the gap without."], "caution": "Some of these results are doubtful; see the notes after them.", "values": {"formation_energy_eV_per_atom": -1.504, "energy_above_hull_meV_per_atom": 66, "cohesive_energy_eV_per_atom": 4.32, "band_gap_eV": 0.38, "gap_is_direct": true, "least_direct_gap_eV": 0.38, "density_g_per_cm3": 5.63, "volume_Å3_per_atom": 32.99, "magnetic_order": "none", "formation_energy_with_spin_orbit_eV_per_atom": -1.524, "band_gap_with_spin_orbit_eV": 0.11, "least_direct_gap_with_spin_orbit_eV": 0.11, "dimensions_of_bonding": 3, "is_polar": false, "nearest_neighbours_Å": {"U–Se": 2.67, "Ce–Se": 2.82, "Cs–Se": 3.88}, "neighbours": {"Cs": "12 Se at 3.88 Å [CsSe₁₂ cuboctahedron]", "Ce": "6 Se at 2.82 Å [CeSe₆ octahedron]", "U": "6 Se at 2.67 Å [USe₆ octahedron]", "Se": "1 U at 2.67 Å, 1 Ce at 2.82 Å and 4 Cs at 3.88 Å"}, "lowest_mixture_of_other_formulas": [{"formula": "CsUSe3", "space_group": "Pm-3m", "share_of_atoms": 0.5, "formation_energy_eV_per_atom": -1.48, "structure_is_from": "Alexandria"}, {"formula": "CsCe2Se6", "space_group": "Immm", "share_of_atoms": 0.257, "formation_energy_eV_per_atom": -1.599, "structure_is_by_analogy": true}, {"formula": "CsCeSe2", "space_group": "R-3m", "share_of_atoms": 0.171, "formation_energy_eV_per_atom": -2.023, "structure_is_by_analogy": true}, {"formula": "Cs2Se3", "space_group": "Cmc2_1", "share_of_atoms": 0.071, "formation_energy_eV_per_atom": -1.013, "structure_is_from": "the Materials Project"}], "energy_above_that_mixture_meV_per_atom": 66}, "structure": {"cell": {"a": 10.968}, "sites": [["Cs", "8c", 0.25, 0.25, 0.25], ["Ce", "4a", 0, 0, 0], ["U", "4b", 0.5, 0.5, 0.5], ["Se", "24e", 0.2568, 0, 0]], "relaxed_in": "r²SCAN+rVV10", "before_relaxation": {"source": "a calculated one from the Alexandria database", "space_group": "Fm-3m", "cell": {"a": 11.094}, "sites": [["Cs", "8c", 0.25, 0.25, 0.25], ["Ce", "4a", 0, 0, 0], ["U", "4b", 0.5, 0.5, 0.5], ["Se", "24e", 0.2567, 0, 0]]}}, "notes_on_the_results": {"notes": ["With a gap as narrow as this crystal's, r²SCAN+rVV10 can put the wrong valley lowest, as it does in Ge.", "Through its 6 Se, Ce shares corners with 6 U. Through its 6 Se, U shares corners with 6 Ce. That count leaves out Cs.", "No lower state came from starting with parallel or opposed spins.", "The band gap is direct, at Γ.", "In r²SCAN+rVV10, a gap as narrow as this crystal's is often half the real one, or less.", "Its Ce comes out tetravalent, with no moment, which is doubtful in a compound without N, O, F or Cl: in our tests Ce was trivalent in all 30 such compounds that had a gap and a measured structure, though most of their formulas ask for that. So the real crystal, if it exists, may have moments on Ce, and then a narrower gap or none, whatever the method's usual error."]}, "run_times": {"relaxation_and_ground_state": ["The learned potential PET-OMat, first guess at the structure, which DFT may not use (10 atoms): 8 s on 4 vCPUs (AMD EPYC).", "r²SCAN+rVV10 single point, 6 runs (10 atoms): from 10 s (4×4×4 k-mesh, light settings) to 26 s (5×5×5 k-mesh) on 4 vCPUs (Intel Xeon), summing to 1.7 min.", "r²SCAN+rVV10 single point, 2 runs (20 atoms, 32 k-points, spin-polarised, light settings): 16 to 18 s each on 16 vCPUs (Intel Xeon).", "r²SCAN+rVV10 relaxation (10 atoms, 4×4×4 k-mesh, 4 steps): 2.2 min on 4 vCPUs (Intel Xeon).", "r²SCAN+rVV10 single point (10 atoms, 4×4×4 k-mesh, spin-polarised, light settings): 57 s on 4 vCPUs (Intel Xeon).", "r²SCAN+rVV10 single point with band energies, 3 runs (10 atoms, 4×4×4 k-mesh): from 13 s (bands at 2 k-points) to 29 s (bands at 32 k-points) on 4 vCPUs (Intel Xeon), summing to 61 s.", "r²SCAN+rVV10+SOC single point with band energies, 2 runs (10 atoms, 4×4×4 k-mesh): 14 s (bands at 6 k-points) and 19 s (with a search for the band edges over many further k-points) on 16 vCPUs (Intel Xeon).", "Together these used 42 vCPU-minutes."]}}